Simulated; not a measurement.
{"formula": "BaAg2GeS4", "space_group": "I-42m", "property": "effective masses", "method": {"name": "r²SCAN without spin–orbit coupling or phonons, as the bare bands' conductivity masses, averaged over each edge's carriers at 300 K", "program": "The DFT code and BoltzTraP2 26.3.1", "known_error": "In our tests against HSE06 with spin–orbit coupling, r²SCAN's mean masses were 8% off for the electrons of 12 semiconductors and 13% off for the holes of nine, which were mostly too light."}, "notes": ["A carrier's mass is the harmonic mean over directions.", "The distance to the next band is the least at one k-point, among the states within 0.1 eV of the edge.", "Coordinates of k are in the reciprocal axes of the conventional cell.", "The remaining notes are on the crystal's structure and ground state.", "r²SCAN puts Cu's and Ag's filled d levels too high, so such a compound's gap is typically 0.6 to 1.1 eV too narrow, and can close."], "structure": {"cell": {"a": 6.829, "c": 8.135}, "sites": [["Ag", "4d", 0, 0.5, 0.25], ["Ba", "2a", 0, 0, 0], ["Ge", "2b", 0, 0, 0.5], ["S", "8i", 0.1889, 0.1889, 0.3447]], "relaxed_in": "r²SCAN", "starting_structure": "a measured one from the Crystallography Open Database"}, "values": {"electron_mass_mₑ": 0.24, "electron_masses_by_direction_mₑ": {"in the ab plane": 0.21, "along c": 0.34}, "electron_density_of_states_mass_mₑ": 0.24, "effective_density_of_conduction_states_at_300_K_per_cm3": 3e+18, "conduction_bottom_at": "Γ", "distance_to_the_next_conduction_band_eV": 1.94, "hole_mass_mₑ": 0.59, "hole_masses_by_direction_mₑ": {"in the ab plane": 0.5, "along c": 0.9}, "hole_density_of_states_mass_mₑ": 0.59, "effective_density_of_valence_states_at_300_K_per_cm3": 1.1e+19, "valence_top_at": "zone-boundary point k = (0, 0, 1)", "distance_to_the_next_valence_band_eV": 1.32}, "ground_state": {"method": "r²SCAN", "program": "dft", "energy_above_hull_meV_per_atom": 0, "magnetic_order": "none"}, "run_times": {"this_property": ["r²SCAN single point with band energies, 4 runs (8 atoms, 75 k-points): from 17 s (bands at 40 k-points) to 33 s (bands at 115 k-points) on 4 vCPUs, summing to 1.7 min.", "r²SCAN single point with band energies, 2 runs (8 atoms, 75 k-points, bands at 320 k-points): 13 to 18 s each on 16 vCPUs (AMD EPYC).", "BoltzTraP2, band interpolation and Boltzmann transport (8 atoms, 2 bands, 267 irreducible k-points): 9 s on 4 vCPUs (Intel Xeon).", "Together these used 16 vCPU-minutes."]}}